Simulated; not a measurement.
{"formula": "InRhIrO6", "space_group": "P-31c", "property": "magnetic moments under pressure", "method": {"name": "r²SCAN, from cells of slightly less and more volume with the shape and atoms relaxed, at 0 K", "program": "dft", "known_error": "In our tests of r²SCAN on three strongly magnetic metals, the net moment's fall with pressure was within 12% of the measured one in two of them, but three times too small in YFe₂, and in 29 crystals whose d ln m/d ln V was 1 or more, another meta-GGA found no magnetic order in half, and typically differed by a factor of two in the rest."}, "notes": ["The values leave out spin–orbit coupling.", "The remaining notes are on the crystal's structure and ground state.", "Without a U, r²SCAN can turn an insulating oxide or halide with moments into a metal.", "The magnetic orders were compared without spin–orbit coupling, which is strong on Rh and Ir, and can change which is lowest.", "r²SCAN can give a metal moments that are too large, or that the real one lacks, and can choose the wrong order."], "caution": "The crystal's structure or ground state is in some doubt; see the notes after the results.", "structure": {"cell": {"a": 5.118, "c": 9.149}, "sites": [["In", "2b", 0, 0, 0], ["Rh", "2c", "1/3", "2/3", 0.25], ["Ir", "2d", "2/3", "1/3", 0.25], ["O", "12i", 0.0057, 0.3571, 0.6332]], "relaxed_in": "r²SCAN", "starting_structure": "a calculated one from the Alexandria database"}, "values": {"log_moment_slope_with_log_volume": 0.03, "hydrostatic_bulk_modulus_GPa": 171}, "ground_state": {"method": "r²SCAN", "program": "dft", "energy_above_hull_meV_per_atom": 100, "magnetic_order": "ferromagnetic", "kind_of_order_is_decided_in_this_method": false}, "notes_on_the_results": {"notes": ["With 2% less and more volume (steps of 0.02 in ln V), and the shape and atoms relaxed, in the same magnetic order, the pressure changes by +3.59 and −3.25 GPa, which is a bulk modulus of 171 GPa. Each 1% of volume changes a by 0.18% and c by 0.65%.", "The integral of the spin density's size, which is 0.34 μB per atom, changes by −0.06% when squeezed and by +0.06% when stretched, so d ln m/d ln V is 0.03. The net moment doesn't change.", "The remaining notes are on the crystal's structure and ground state.", "The magnetic order is undecided, since the lowest states are too close to rank with confidence.", "The Rh and Ir ions lie on a symmetry axis and, by a rough count from the net moment, may have their d level partly filled, and no run started from a Jahn–Teller distortion that alternates from ion to ion. So r²SCAN could have missed a gap that needs such a distortion, or an order of the orbitals or charges."]}, "run_times": {"this_property": ["r²SCAN relaxation in a fixed cell, 5 runs (18 atoms, 600 k-points, spin-polarised): from 26 s (2 steps) to 56 s (4 steps) on 16 vCPUs (Intel Xeon), summing to 3.1 min."]}}